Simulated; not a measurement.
{"formula": "PbTe", "space_group": "Fm-3m", "property": "the elastic constants, and the bulk, shear and Young's moduli", "method": {"name": "small strains, starting from the crystal as relaxed in LAK", "program": "VASP 6.6.1", "run_in": "LAK", "as_run": ["VASP strained the relaxed crystal, in LAK."], "in_general": "The cell is strained slightly along each independent direction, its atoms are relaxed, and the elastic constants are read from the stresses, in the ground state's own method and magnetic order. The moduli are Hill's means for a dense polycrystal at 0 K. They say how a perfect crystal gives at first, and nothing of when it yields or breaks. Our DFT code, VASP or ABINIT gives the forces and stresses, and our own scripts fit the constants to them. Outside our DFT code they also relax the atoms, and they correct VASP's stress for its cutoff."}, "notes": ["VASP strained the relaxed crystal, in LAK."], "values": {"bulk_modulus_in_GPa": 36, "shear_modulus_in_GPa": 23, "Young's_modulus_in_GPa": 56}, "structure": {"cell": {"a": 6.712}, "sites": [["Pb", "4a", 0, 0, 0], ["Te", "4b", 0.5, 0.5, 0.5]], "relaxed_in": "LAK", "starting_structure": "a measured one from the Crystallography Open Database"}, "notes_on_the_results": {"notes": ["Elastic constants in GPa (atoms relaxed under strains of about 1%): C₁₁ = 90.3, C₁₂ = 9.2, C₄₄ = 14.9.", "A polycrystal, by Hill's mean: bulk modulus 36.2 GPa, shear modulus 22.6 GPa, Young's modulus 56.1 GPa, Poisson's ratio 0.24."]}, "run_times": {"this_calculation": ["The learned potential PET-OMat, finite-difference Hessian to precondition DFT's relaxation, 2 runs (2 atoms): 1 s each on 4 vCPUs (AMD EPYC).", "VASP, LAK relaxation in a fixed cell for the elastic constants, 2 runs (2 atoms, 6×6×6 k-mesh, 1 step): 31 to 38 s each on 4 vCPUs.", "Together these used 4.7 vCPU-minutes."]}}